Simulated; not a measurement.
{"formula": "HgZnSe2", "space_group": "Pmn2_1", "property": "dielectric response", "method": {"name": "r²SCAN perturbation theory for the field, and r²SCAN+rVV10 finite displacements for the vibrations, at 0 K", "program": "dft", "known_error": "In our tests against measurements, in r²SCAN, electronic permittivities of main-group and closed-shell compounds were typically 4% too high (65 crystals), and static ones under 20 were 4% off (85, mostly measured at room temperature)."}, "notes": ["In our tests on crystals that have gaps under 1.5 eV and no Pb or Bi, the electronic permittivity was up to 40% off.", "The indices and the reflectance, at normal incidence, hold well below the gap and above the vibrations, and the polarisability is by Clausius and Mossotti's relation. A single permittivity is a mean over directions, and the single index and the reflectance follow from the mean electronic permittivity. The principal indices are listed lowest first, and the birefringence is their spread.", "Tensors have x along a and y in the plane of a and b, and a Born tensor is that of the atom at its site's listed position, with a row for each direction of the field. An element's sites are numbered in the structure's order.", "The listed frequencies are harmonic, at Γ and transverse, with each degenerate set given once. Stability away from Γ wasn't calculated.", "The static permittivity is for a cell that keeps its shape, so it leaves out any part from a piezoelectric strain.", "The values leave out spin–orbit coupling."], "caution": "Some of these results are doubtful; see the notes after them.", "structure": {"cell": {"a": 4.133, "b": 8.349, "c": 5.893}, "sites": [["Hg", "2a", 0, 0.1431, 0], ["Zn", "2a", 0, 0.6184, 0.0017], ["Se", "2a", 0, 0.3952, 0.7301], ["Se", "2a", 0, 0.864, 0.7813]], "relaxed_in": "r²SCAN+rVV10", "starting_structure": "a calculated one from the Alexandria database"}, "values": {"static_permittivity": 15.6, "electronic_permittivity": 9.09, "ionic_permittivity": 6.55, "refractive_index": 3.02, "principal_refractive_indices": [2.962, 3.036, 3.048], "birefringence": 0.086, "reflectance_below_the_gap": 0.252, "electronic_polarisability_Å3_per_formula_unit": 17.7, "static_permittivity_tensor": [[16.6, 0, 0], [0, 14.9, 0], [0, 0, 15.4]], "electronic_permittivity_tensor": [[9.22, 0, 0], [0, 9.29, 0], [0, 0, 8.77]], "born_charges_e": [{"site": "Hg", "mean": 2.76, "tensor": [[2.83, 0, 0], [0, 2.77, -0.14], [0, 0.23, 2.7]]}, {"site": "Zn", "mean": 2.19, "tensor": [[2.11, 0, 0], [0, 2.27, 0.15], [0, -0.34, 2.18]]}, {"site": "Se1", "mean": -2.41, "tensor": [[-2.36, 0, 0], [0, -2.41, -0.04], [0, -0.12, -2.46]]}, {"site": "Se2", "mean": -2.54, "tensor": [[-2.58, 0, 0], [0, -2.63, 0.09], [0, 0.04, -2.42]]}], "infrared_active_frequencies_cm-1": [24, 35, 49, 62, 97, 119, 140, 155, 161, 163, 168, 182, 198, 202, 210, 215, 220], "permittivity_that_each_adds": [0.52, 0.82, 0.17, 0.31, 0.47, 0.06, 1.17, 0.02, 0.99, 0.66, 0.07, 0.15, 0.47, 0.33, 0.09, 0.07, 0.17], "other_optical_frequencies_cm-1": [15, 59, 157, 202], "highest_polar_longitudinal_frequency_cm-1": 233}, "ground_state": {"method": "r²SCAN+rVV10", "program": "dft", "energy_above_hull_meV_per_atom": 24, "magnetic_order": "none"}, "notes_on_the_results": {"notes": ["The least direct gap is only 0.34 eV in r²SCAN+rVV10, whose gaps are usually too narrow, so the electronic permittivity and the figures that grow with it may be too large. In our tests r²SCAN's ε∞ was 7% above measurement in GaAs, but 29% in Cu₂O, whose band edge has d states.", "Of the 6.55 that the ions add to the mean permittivity, 1.17 comes from the vibration at 140 cm⁻¹ (kinetic energy 78% Se and 19% Hg), 0.99 from that at 161 cm⁻¹ (72% Se, 16% Zn and 12% Hg) and 0.82 from that at 35 cm⁻¹ (35% Se, 34% Hg and 31% Zn). The lowest vibration that adds 0.1 or more is at 24 cm⁻¹ (77% Hg and 16% Se), and adds 0.52. The polar vibrations' mean frequency, weighted by what each adds and taken over inverse squares, is 58 cm⁻¹.", "The lowest optical vibration's kinetic energy is 85% Hg and 15% Se, and the highest one's 58% Se and 41% Zn.", "The lowest frequency is too near zero to tell whether the crystal would distort, since for such a vibration a real one under 20 cm⁻¹ can't be told from an imaginary one.", "The remaining notes are on the crystal's structure and ground state.", "Another structure of this formula, one from Alexandria in space group I-42d, lies 7 meV per atom below the crystal.", "In r²SCAN+rVV10, a gap as narrow as this crystal's is often half the real one, or less."]}, "run_times": {"this_property": ["r²SCAN+rVV10 finite-difference Γ-point phonons with their ground state (8 atoms, 210 k-points): 90 s on 16 vCPUs (AMD EPYC).", "r²SCAN DFPT permittivity and Born charges with their ground state (8 atoms, 210 k-points, further k-points of its own for the field's response): 68 s on 16 vCPUs (AMD EPYC).", "Together these used 42 vCPU-minutes."]}}